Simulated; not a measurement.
{"formula": "RbK2Hg2Br7", "space_group": "I4/mmm", "property": "relaxed structure and formation energy", "method": {"name": "r²SCAN+rVV10", "program": "dft"}, "notes": ["A learned potential took the relaxation's first steps, and DFT finished it. No distortion of lower symmetry was looked for, except any that an order of spins or orbitals brings, so the crystal may be unstable against one.", "The values with spin–orbit coupling rest on a further run, with no atom moved. All the others leave it out.", "The hull is built from a list of measured and predicted phases of these elements, in the same method. Most of those were relaxed by a learned potential and then loosely by DFT, which in a few left the potential's cell as it was.", "A label such as Br1 counts that element's sites, in the structure's order.", "The formation energy is relative to bcc Rb, bcc K, solid Hg and solid Br₂.", "Our list of phases has no other structure of this formula, so none was compared."], "caution": "Some of these results are doubtful; see the notes after them.", "structure": {"cell": {"a": 5.546, "c": 26.767}, "sites": [["Rb", "2a", 0, 0, 0], ["K", "4e", 0, 0, 0.1747], ["Hg", "4e", 0, 0, 0.3949], ["Br", "2b", 0, 0, 0.5], ["Br", "4e", 0, 0, 0.2948], ["Br", "8g", 0, 0.5, 0.0974]], "relaxed_in": "r²SCAN+rVV10", "before_relaxation": {"source": "a calculated one from the Alexandria database", "space_group": "C2/m", "cell": {"a": 8.047, "b": 8.054, "c": 14.189, "beta": 106.47}, "sites": [["Rb", "2a", 0, 0, 0], ["K", "4i", 0.1857, 0, 0.3497], ["Hg", "4i", 0.3935, 0, 0.7905], ["Br", "2b", 0, 0.5, 0], ["Br", "4i", 0.3053, 0, 0.5913], ["Br", "8j", 0.1487, 0.2478, 0.8028]]}}, "values": {"formation_energy_eV_per_atom": -1.229, "energy_above_hull_meV_per_atom": 58, "cohesive_energy_eV_per_atom": 2.44, "band_gap_eV": 0.4, "gap_is_direct": false, "least_direct_gap_eV": 1.32, "density_g_per_cm3": 4.53, "volume_Å3_per_atom": 34.31, "magnetic_order": "none", "formation_energy_with_spin_orbit_eV_per_atom": -1.224, "band_gap_with_spin_orbit_eV": 0.34, "least_direct_gap_with_spin_orbit_eV": 1.18, "dimensions_of_bonding": 3, "is_polar": false, "nearest_neighbours_Å": {"Hg–Br": 2.68, "K–Br": 3.21, "Rb–Br": 3.81}, "neighbours": {"Rb": "12 Br (8 at 3.81 and 4 at 3.92 Å) [RbBr₁₂ cuboctahedron]", "K": "9 Br (1 at 3.21, 4 at 3.46 and 4 at 4.01 Å)", "Hg": "6 Br (1 at 2.68, 4 at 2.78 and 1 at 2.81 Å) [HgBr₆ octahedron, angles 86 to 94°]", "Br1": "2 Hg at 2.81 Å (180° apart) and 4 Rb at 3.92 Å", "Br2": "1 Hg at 2.68 Å and 5 K (1 at 3.21 and 4 at 4.01 Å)", "Br3": "2 Hg at 2.78 Å (171° apart), 2 K at 3.46 Å and 2 Rb at 3.81 Å"}, "lowest_mixture_of_other_formulas": [{"formula": "RbHgBr3", "space_group": "Pnma", "share_of_atoms": 0.417, "formation_energy_eV_per_atom": -1.157, "structure_is_by_analogy": true}, {"formula": "K4HgBr6", "space_group": "P4/mnc", "share_of_atoms": 0.306, "formation_energy_eV_per_atom": -1.602, "structure_is_by_analogy": true}, {"formula": "KHgBr3", "space_group": "Pnma", "share_of_atoms": 0.278, "formation_energy_eV_per_atom": -1.136, "structure_is_by_analogy": true}], "energy_above_that_mixture_meV_per_atom": 58}, "notes_on_the_results": {"notes": ["With a gap as narrow as this crystal's, r²SCAN+rVV10 can put the wrong valley lowest, as it does in Ge.", "The crystal's relaxation began in space group C2/m with 12 atoms in the primitive cell, and ended within 0.03 Å of the higher symmetry of space group I4/mmm.", "Through its 6 Br, Hg shares corners with 5 Hg (Hg–Br–Hg 171 to 180°). That count leaves out Rb and K.", "No moments survive from a start with parallel spins.", "The band gap is indirect, from the zone-boundary point k = (0.5, 0.5, 0) to Γ. The least direct gap lies at Γ. Here k is in the reciprocal axes of the conventional cell.", "In r²SCAN+rVV10, a gap as narrow as this crystal's is often half the real one, or less."], "on_the_method": {"known_error": "On compounds with a large volume per atom in our tests, it missed measured formation enthalpies by 0.06 eV per atom and volumes by 1.7% on average. Its competing phases and elements may have used any of our builds. Put on one zero, their energies agreed within 0.13 meV per atom in nine of ten, but about one magnetic run in fifty ended in another state."}}, "run_times": {"relaxation_and_ground_state": ["The learned potential PET-MAD, first guess at the structure, which DFT may not use (12 atoms): 13 s on 4 vCPUs (AMD EPYC).", "r²SCAN+rVV10 single point, 3 runs (12 atoms): from 17 s (48 k-points) to 24 s (24 k-points, spin-polarised) on 4 vCPUs (Intel Xeon), summing to 60 s.", "r²SCAN+rVV10 single point, 2 runs (12 atoms): 8 s (48 k-points, spin-polarised, light settings) and 16 s (144 k-points) on 16 vCPUs (Intel Xeon).", "r²SCAN+rVV10 relaxation, 2 runs (12 atoms): 15 s (48 k-points, 9 steps) and 17 s (120 k-points, 2 steps) on 16 vCPUs (Intel Xeon).", "r²SCAN+rVV10 single point with band energies, 2 runs (12 atoms, 72 k-points): 11 s (bands at 21 k-points) and 33 s (bands at 106 k-points) on 16 vCPUs (Intel Xeon).", "r²SCAN+rVV10+SOC single point with band energies (12 atoms, 48 k-points, bands at 8 k-points): 29 s on 16 vCPUs (Intel Xeon).", "Together these used 39 vCPU-minutes."]}}